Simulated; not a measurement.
{"material": "amorphous Sc₀.₇Zr₀.₃O₁.₆₅ on GaN", "family": "amorphous insulators on GaN and silicon carbide", "design": {"channel": "GaN", "host": "Sc", "guest": "Zr", "share": 0.3, "nitrogen": 0}, "what": "one periodic stack of amorphous Sc₀.₇Zr₀.₃O₁.₆₅ and GaN(0001), with two interfaces", "formula": "Ga120Sc28Zr12H18N120O75", "method": "Quenched from the melt with the learned potential PET-MAD, and partly relaxed in r²SCAN with the channel's inner planes held. The barriers use this stack's line-up, HSE06 edges for the channel, and dielectric-dependent PBE0 edges for the vibrating glass. The channel is two mirrored halves, whose backs are capped with hydrogen and face each other across a gap.", "check_against_measurements": {"summary": "Barriers for holes were compared with 18 photoemission values from three groups, mostly of simple oxides on GaN. A change of insulator within one group's values was 0.63 eV off, against 1.03 eV for predicting no change, but among the metal oxides alone it was hardly better than predicting no change. Barriers for electrons failed the same check (1.6 eV off, no better than no change), and oxynitrides, the interface's own dipole and the other properties are unchecked.", "properties": {"barrier for holes": {"bar": "missed, with an error in a change of 0.63 eV, where 0.5 was allowed and predicting no change gives 1.03", "least_change_taken_as_resolved": "0.65 eV"}}, "failed": {"barrier for electrons": "an error in a change of 1.63 eV, against a bar of 0.50 and 1.60 for predicting no change"}}, "known_limit": "Against 12 measured cases on GaN and SiC, ten of this method's conduction edges were within about 0.8 eV, as often high as low. MgO's was about 3 eV too low, and that of an oxide of Al and Ti 1.5 eV too high. So a change in the barrier for electrons between insulators was no better than predicting none.", "caveats": ["By our own rule, a cell is partly crystallised if its cations' strongest Bragg peak is over half a perfect crystal's. Glassy ones have 0.15 to 0.4 of it, and some lie between.", "The hybrid's gaps of these glasses can miss those of real films by about 2 eV either way. Silica's is 9.9 eV against a measured 8.9 (Afanas'ev and Stesmans, 2000), and MgO's barriers on GaN are 2.3 eV for holes and 0.1 for electrons, against a measured 1.2 and 2.8 (Supardan and colleagues, 2019)."], "quench_ps": 13.8, "partly_crystallised": false, "strongest_bragg_peak_of_the_cations": 0.364, "barriers_ev": {"electrons": 1.859, "holes": 0.809}, "r2scan_gap_at_one_k_point_ev": 2.294, "largest_force_left_ev_angstrom": 0.101, "structure_from_learned_potential": {"lattice_angstrom": [[9.567, 5.524, 0.0], [-9.567, 5.524, 0.0], [0.0, 0.0, 44.434]], "sites_fractional": [["Ga", 0.0045, 0.5, 0.6315], ["Ga", 0.1714, 0.8338, 0.6314], ["Ga", 0.0059, 0.9983, 0.6305], ["Ga", 0.1736, 0.3339, 0.6324], ["Ga", 0.335, 0.6663, 0.6314], ["Ga", 0.3369, 0.1666, 0.6316], ["Ga", 0.5037, 0.5008, 0.6321], ["Ga", 0.6702, 0.8333, 0.631], ["Ga", 0.5069, 0.0012, 0.6301], ["Ga", 0.6724, 0.3367, 0.6287], ["Ga", 0.8381, 0.6675, 0.6301], ["Ga", 0.8404, 0.1697, 0.6316], ["N", 0.1704, 0.667, 0.6169], ["N", 0.3387, 0.0011, 0.6171], ["N", 0.1712, 0.1664, 0.6169], ["N", 0.3375, 0.5011, 0.6175], ["N", 0.5027, 0.8321, 0.6171], ["N", 0.5019, 0.3343, 0.6169], ["N", 0.669, 0.6665, 0.6169], ["N", 0.8373, 0.0002, 0.6174], ["N", 0.6743, 0.1697, 0.6163], ["N", 0.8398, 0.5021, 0.6163], ["N", 0.0049, 0.8326, 0.6163], ["N", 0.0072, 0.3345, 0.6173], ["Ga", 0.1671, 0.6667, 0.5731], ["Ga", 0.3338, 0.0003, 0.5731], ["Ga", 0.1674, 0.1669, 0.5731], ["Ga", 0.3337, 0.4999, 0.5734], ["Ga", 0.5001, 0.8329, 0.5729], ["Ga", 0.4996, 0.3335, 0.5729], ["Ga", 0.6665, 0.6663, 0.573], ["Ga", 0.8338, 0.0001, 0.5732], ["Ga", 0.668, 0.1669, 0.5726], ["Ga", 0.8348, 0.5007, 0.5725], ["Ga", 0.0008, 0.8332, 0.5727], ["Ga", 0.0012, 0.3335, 0.5733], ["N", 0.0, 0.5, 0.5586], ["N", 0.1667, 0.8333, 0.5586], ["N", 0.0, 0.0, 0.5586], ["N", 0.1667, 0.3333, 0.5586], ["N", 0.3333, 0.6667, 0.5586], ["N", 0.3333, 0.1667, 0.5586], ["N", 0.5, 0.5, 0.5586], ["N", 0.6667, 0.8333, 0.5586], ["N", 0.5, 0.0, 0.5586], ["N", 0.6667, 0.3333, 0.5586], ["N", 0.8333, 0.6667, 0.5586], ["N", 0.8333, 0.1667, 0.5586], ["Ga", 0.0, 0.5, 0.5145], ["Ga", 0.1667, 0.8333, 0.5145], ["Ga", 0.0, 0.0, 0.5145], ["Ga", 0.1667, 0.3333, 0.5145], ["Ga", 0.3333, 0.6667, 0.5145], ["Ga", 0.3333, 0.1667, 0.5145], ["Ga", 0.5, 0.5, 0.5145], ["Ga", 0.6667, 0.8333, 0.5145], ["Ga", 0.5, 0.0, 0.5145], ["Ga", 0.6667, 0.3333, 0.5145], ["Ga", 0.8333, 0.6667, 0.5145], ["Ga", 0.8333, 0.1667, 0.5145], ["N", 0.1667, 0.6667, 0.5001], ["N", 0.3333, 1.0, 0.5001], ["N", 0.1667, 0.1667, 0.5001], ["N", 0.3333, 0.5, 0.5001], ["N", 0.5, 0.8333, 0.5001], ["N", 0.5, 0.3333, 0.5001], ["N", 0.6667, 0.6667, 0.5001], ["N", 0.8333, 1.0, 0.5001], ["N", 0.6667, 0.1667, 0.5001], ["N", 0.8333, 0.5, 0.5001], ["N", 0.0, 0.8333, 0.5001], ["N", 1.0, 0.3333, 0.5001], ["Ga", 0.1667, 0.6667, 0.4561], ["Ga", 0.3333, 1.0, 0.4561], ["Ga", 0.1667, 0.1667, 0.4561], ["Ga", 0.3333, 0.5, 0.4561], ["Ga", 0.5, 0.8333, 0.4561], ["Ga", 0.5, 0.3333, 0.4561], ["Ga", 0.6667, 0.6667, 0.4561], ["Ga", 0.8333, 1.0, 0.4561], ["Ga", 0.6667, 0.1667, 0.4561], ["Ga", 0.8333, 0.5, 0.4561], ["Ga", 0.0, 0.8333, 0.4561], ["Ga", 1.0, 0.3333, 0.4561], ["N", 0.0, 0.5, 0.4417], ["N", 0.1667, 0.8333, 0.4417], ["N", 0.0, 0.0, 0.4417], ["N", 0.1667, 0.3333, 0.4417], ["N", 0.3333, 0.6667, 0.4417], ["N", 0.3333, 0.1667, 0.4417], ["N", 0.5, 0.5, 0.4417], ["N", 0.6667, 0.8333, 0.4417], ["N", 0.5, 0.0, 0.4417], ["N", 0.6667, 0.3333, 0.4417], ["N", 0.8333, 0.6667, 0.4417], ["N", 0.8333, 0.1667, 0.4417], ["Ga", 0.0, 0.5, 0.3976], ["Ga", 0.1667, 0.8333, 0.3976], ["Ga", 0.0, 0.0, 0.3976], ["Ga", 0.1667, 0.3333, 0.3976], ["Ga", 0.3333, 0.6667, 0.3976], ["Ga", 0.3333, 0.1667, 0.3976], ["Ga", 0.5, 0.5, 0.3976], ["Ga", 0.6667, 0.8333, 0.3976], ["Ga", 0.5, 0.0, 0.3976], ["Ga", 0.6667, 0.3333, 0.3976], ["Ga", 0.8333, 0.6667, 0.3976], ["Ga", 0.8333, 0.1667, 0.3976], ["N", 0.1667, 0.6667, 0.3832], ["N", 0.3333, 1.0, 0.3832], ["N", 0.1667, 0.1667, 0.3832], ["N", 0.3333, 0.5, 0.3832], ["N", 0.5, 0.8333, 0.3832], ["N", 0.5, 0.3333, 0.3832], ["N", 0.6667, 0.6667, 0.3832], ["N", 0.8333, 1.0, 0.3832], ["N", 0.6667, 0.1667, 0.3832], ["N", 0.8333, 0.5, 0.3832], ["N", 0.0, 0.8333, 0.3832], ["N", 1.0, 0.3333, 0.3832], ["H", 0.3333, 1.0, 0.3603], ["H", 0.1667, 0.1667, 0.3603], ["H", 0.3333, 0.5, 0.3603], ["H", 0.5, 0.8333, 0.3603], ["H", 0.6667, 0.6667, 0.3603], ["H", 0.6667, 0.1667, 0.3603], ["H", 0.8333, 0.5, 0.3603], ["H", 0.0, 0.8333, 0.3603], ["H", 1.0, 0.3333, 0.3603], ["Ga", 0.0024, 0.4981, 0.9982], ["Ga", 0.1752, 0.838, 0.9956], ["Ga", 0.001, 0.9987, 0.0077], ["Ga", 0.1648, 0.3315, 0.0013], ["Ga", 0.334, 0.6611, 0.0001], ["Ga", 0.3351, 0.1692, 0.9982], ["Ga", 0.4983, 0.4958, 0.0029], ["Ga", 0.6668, 0.832, 0.9995], ["Ga", 0.5032, 0.0007, 0.9999], ["Ga", 0.6678, 0.331, 0.999], ["Ga", 0.8305, 0.661, 0.9999], ["Ga", 0.8333, 0.1651, 0.9973], ["N", 0.1669, 0.6684, 0.0128], ["N", 0.3354, 0.0026, 0.0134], ["N", 0.1677, 0.1655, 0.0152], ["N", 0.331, 0.4956, 0.0159], ["N", 0.5017, 0.8323, 0.0143], ["N", 0.5015, 0.3297, 0.0147], ["N", 0.667, 0.6664, 0.0149], ["N", 0.8336, 0.9999, 0.0141], ["N", 0.6699, 0.1652, 0.0141], ["N", 0.8354, 0.498, 0.0141], ["N", 0.003, 0.8306, 0.0121], ["N", 0.997, 0.3298, 0.0141], ["Ga", 0.1664, 0.6669, 0.0573], ["Ga", 0.3335, 0.0002, 0.0575], ["Ga", 0.1691, 0.1685, 0.0594], ["Ga", 0.333, 0.5, 0.0592], ["Ga", 0.5, 0.8333, 0.0582], ["Ga", 0.5007, 0.3322, 0.0584], ["Ga", 0.6669, 0.6669, 0.0586], ["Ga", 0.8314, 0.0005, 0.0589], ["Ga", 0.6673, 0.1667, 0.0579], ["Ga", 0.8336, 0.4989, 0.0579], ["Ga", 0.0009, 0.8307, 0.0584], ["Ga", 0.9989, 0.333, 0.058], ["N", 0.0, 0.5, 0.0729], ["N", 0.1667, 0.8333, 0.0729], ["N", 0.0, 0.0, 0.0729], ["N", 0.1667, 0.3333, 0.0729], ["N", 0.3333, 0.6667, 0.0729], ["N", 0.3333, 0.1667, 0.0729], ["N", 0.5, 0.5, 0.0729], ["N", 0.6667, 0.8333, 0.0729], ["N", 0.5, 0.0, 0.0729], ["N", 0.6667, 0.3333, 0.0729], ["N", 0.8333, 0.6667, 0.0729], ["N", 0.8333, 0.1667, 0.0729], ["Ga", 0.0, 0.5, 0.1169], ["Ga", 0.1667, 0.8333, 0.1169], ["Ga", 0.0, 0.0, 0.1169], ["Ga", 0.1667, 0.3333, 0.1169], ["Ga", 0.3333, 0.6667, 0.1169], ["Ga", 0.3333, 0.1667, 0.1169], ["Ga", 0.5, 0.5, 0.1169], ["Ga", 0.6667, 0.8333, 0.1169], ["Ga", 0.5, 0.0, 0.1169], ["Ga", 0.6667, 0.3333, 0.1169], ["Ga", 0.8333, 0.6667, 0.1169], ["Ga", 0.8333, 0.1667, 0.1169], ["N", 0.1667, 0.6667, 0.1313], ["N", 0.3333, 1.0, 0.1313], ["N", 0.1667, 0.1667, 0.1313], ["N", 0.3333, 0.5, 0.1313], ["N", 0.5, 0.8333, 0.1313], ["N", 0.5, 0.3333, 0.1313], ["N", 0.6667, 0.6667, 0.1313], ["N", 0.8333, 1.0, 0.1313], ["N", 0.6667, 0.1667, 0.1313], ["N", 0.8333, 0.5, 0.1313], ["N", 0.0, 0.8333, 0.1313], ["N", 1.0, 0.3333, 0.1313], ["Ga", 0.1667, 0.6667, 0.1754], ["Ga", 0.3333, 1.0, 0.1754], ["Ga", 0.1667, 0.1667, 0.1754], ["Ga", 0.3333, 0.5, 0.1754], ["Ga", 0.5, 0.8333, 0.1754], ["Ga", 0.5, 0.3333, 0.1754], ["Ga", 0.6667, 0.6667, 0.1754], ["Ga", 0.8333, 1.0, 0.1754], ["Ga", 0.6667, 0.1667, 0.1754], ["Ga", 0.8333, 0.5, 0.1754], ["Ga", 0.0, 0.8333, 0.1754], ["Ga", 1.0, 0.3333, 0.1754], ["N", 0.0, 0.5, 0.1898], ["N", 0.1667, 0.8333, 0.1898], ["N", 0.0, 0.0, 0.1898], ["N", 0.1667, 0.3333, 0.1898], ["N", 0.3333, 0.6667, 0.1898], ["N", 0.3333, 0.1667, 0.1898], ["N", 0.5, 0.5, 0.1898], ["N", 0.6667, 0.8333, 0.1898], ["N", 0.5, 0.0, 0.1898], ["N", 0.6667, 0.3333, 0.1898], ["N", 0.8333, 0.6667, 0.1898], ["N", 0.8333, 0.1667, 0.1898], ["Ga", 0.0, 0.5, 0.2338], ["Ga", 0.1667, 0.8333, 0.2338], ["Ga", 0.0, 0.0, 0.2338], ["Ga", 0.1667, 0.3333, 0.2338], ["Ga", 0.3333, 0.6667, 0.2338], ["Ga", 0.3333, 0.1667, 0.2338], ["Ga", 0.5, 0.5, 0.2338], ["Ga", 0.6667, 0.8333, 0.2338], ["Ga", 0.5, 0.0, 0.2338], ["Ga", 0.6667, 0.3333, 0.2338], ["Ga", 0.8333, 0.6667, 0.2338], ["Ga", 0.8333, 0.1667, 0.2338], ["N", 0.1667, 0.6667, 0.2482], ["N", 0.3333, 1.0, 0.2482], ["N", 0.1667, 0.1667, 0.2482], ["N", 0.3333, 0.5, 0.2482], ["N", 0.5, 0.8333, 0.2482], ["N", 0.5, 0.3333, 0.2482], ["N", 0.6667, 0.6667, 0.2482], ["N", 0.8333, 1.0, 0.2482], ["N", 0.6667, 0.1667, 0.2482], ["N", 0.8333, 0.5, 0.2482], ["N", 0.0, 0.8333, 0.2482], ["N", 1.0, 0.3333, 0.2482], ["H", 0.3333, 1.0, 0.2712], ["H", 0.1667, 0.1667, 0.2712], ["H", 0.3333, 0.5, 0.2712], ["H", 0.5, 0.8333, 0.2712], ["H", 0.6667, 0.6667, 0.2712], ["H", 0.6667, 0.1667, 0.2712], ["H", 0.8333, 0.5, 0.2712], ["H", 0.0, 0.8333, 0.2712], ["H", 1.0, 0.3333, 0.2712], ["O", 0.9707, 0.9701, 0.8502], ["Sc", 0.3597, 0.8174, 0.9401], ["Zr", 0.3266, 0.3838, 0.9323], ["O", 0.2062, 0.81, 0.7324], ["Sc", 0.6575, 0.1615, 0.9318], ["O", 0.9926, 0.4778, 0.9567], ["O", 0.4905, 0.4904, 0.9617], ["Sc", 0.3409, 0.3339, 0.8158], ["O", 0.3336, 0.6642, 0.6741], ["O", 0.8479, 0.9945, 0.7192], ["O", 0.8602, 0.1025, 0.7932], ["O", 0.3925, 0.0588, 0.7272], ["Sc", 0.8263, 0.9183, 0.8161], ["O", 0.3414, 0.6573, 0.9595], ["Zr", 0.1165, 0.1248, 0.8761], ["O", 0.6935, 0.1848, 0.7188], ["O", 0.1028, 0.5363, 0.8623], ["Sc", 0.4789, 0.7164, 0.8134], ["O", 0.9147, 0.6141, 0.898], ["O", 0.013, 0.5024, 0.673], ["O", 0.1752, 0.2769, 0.8448], ["O", 0.3152, 0.188, 0.9577], ["Sc", 0.2438, 0.5111, 0.7662], ["Zr", 0.6093, 0.615, 0.8739], ["O", 0.7665, 0.7782, 0.9024], ["O", 0.0903, 0.5212, 0.7953], ["Zr", 0.4927, 0.6752, 0.6996], ["Sc", 0.6931, 0.0134, 0.7013], ["O", 0.6715, 0.3521, 0.6704], ["O", 0.6647, 0.7639, 0.7905], ["O", 0.9299, 0.6516, 0.7792], ["Sc", 0.2921, 0.0572, 0.925], ["O", 0.2948, 0.5749, 0.8331], ["O", 0.7161, 0.412, 0.8478], ["O", 0.8373, 0.3329, 0.9081], ["O", 0.513, 0.8488, 0.7231], ["Zr", 0.5296, 0.1716, 0.6956], ["O", 0.4875, 0.4421, 0.8483], ["O", 0.7729, 0.3205, 0.7828], ["O", 0.365, 0.7278, 0.7772], ["O", 0.8253, 0.6671, 0.6715], ["Sc", 0.0074, 0.3212, 0.9311], ["O", 0.1292, 0.9567, 0.8946], ["O", 0.1884, 0.4181, 0.9062], ["O", 0.5198, 0.7339, 0.8603], ["O", 0.8903, 0.2935, 0.8409], ["O", 0.1602, 0.3166, 0.7861], ["Sc", 0.0139, 0.148, 0.7642], ["Sc", 0.9515, 0.7876, 0.8747], ["O", 0.1895, 0.3175, 0.6735], ["Sc", 0.5863, 0.5995, 0.7648], ["O", 0.4865, 0.1269, 0.9037], ["Sc", 0.8986, 0.4593, 0.8707], ["Sc", 0.3397, 0.3306, 0.7033], ["O", 0.0066, 0.8556, 0.7238], ["O", 0.5654, 0.127, 0.845], ["O", 0.3154, 0.2414, 0.9009], ["Zr", 0.0591, 0.8414, 0.7663], ["Sc", 0.905, 0.3491, 0.705], ["O", 0.6787, 0.3208, 0.9578], ["Sc", 0.1646, 0.6636, 0.6977], ["Sc", 0.7898, 0.5685, 0.8178], ["O", 0.4081, 0.222, 0.7902], ["Sc", 0.171, 0.6821, 0.828], ["O", 0.6965, 0.8337, 0.9582], ["Sc", 0.5794, 0.2817, 0.7657], ["Sc", 0.1948, 0.979, 0.7029], ["O", 0.3366, 0.1604, 0.8465], ["Sc", 0.8502, 0.8373, 0.6985], ["Zr", 0.5231, 0.2912, 0.8731], ["O", 0.6656, 0.0073, 0.9027], ["O", 0.4177, 0.5221, 0.7901], ["Zr", 0.385, 0.0525, 0.8175], ["O", 0.1792, 0.1573, 0.7227], ["O", 0.5035, 0.5063, 0.6746], ["O", 0.5307, 0.0675, 0.783], ["O", 0.8303, 0.1475, 0.9548], ["O", 0.3605, 0.7912, 0.8957], ["O", 0.6175, 0.4605, 0.9016], ["Sc", 0.0247, 0.1569, 0.6965], ["O", 0.5294, 0.3449, 0.7223], ["O", 0.1804, 0.8328, 0.6727], ["Zr", 0.7379, 0.1657, 0.8141], ["O", 0.5128, 0.9994, 0.9581], ["O", 0.9863, 0.1301, 0.9075], ["O", 0.6614, 0.9569, 0.8312], ["O", 0.9921, 0.9619, 0.7831], ["O", 0.2172, 0.8723, 0.9542], ["Zr", 0.7037, 0.5105, 0.7005], ["Sc", 0.8022, 0.9727, 0.9235], ["O", 0.9913, 0.2617, 0.7302], ["O", 0.5431, 0.0259, 0.6708], ["O", 0.2425, 0.9011, 0.7881], ["O", 0.3585, 0.8631, 0.8365], ["O", 0.834, 0.4754, 0.7242], ["O", 0.4613, 0.5752, 0.9081], ["O", 0.014, 0.9888, 0.672], ["O", 0.6669, 0.8316, 0.6736], ["O", 0.6528, 0.48, 0.7808], ["O", 0.9893, 0.6775, 0.8392], ["Sc", 0.6493, 0.6491, 0.9397], ["O", 0.8616, 0.1778, 0.6734], ["Zr", 0.5285, 0.9317, 0.8681], ["Sc", 0.8392, 0.4952, 0.9355], ["Sc", 0.3069, 0.5938, 0.881], ["O", 0.3805, 0.5163, 0.7289], ["O", 0.3494, 0.1642, 0.674], ["O", 0.0996, 0.5269, 0.733], ["Zr", 0.3951, 0.8977, 0.7545], ["Sc", 0.9426, 0.4886, 0.7645], ["O", 0.6737, 0.6659, 0.721], ["Sc", 0.0939, 0.3871, 0.8292], ["O", 0.7659, 0.708, 0.8418], ["O", 0.8066, 0.6362, 0.9589], ["O", 0.1565, 0.3239, 0.9601]]}, "structure_after_r2scan": {"lattice_angstrom": [[9.567, 5.524, 0.0], [-9.567, 5.524, 0.0], [0.0, 0.0, 44.434]], "sites_fractional": [["Ga", 0.9993, 0.5005, 0.6318], ["Ga", 0.1665, 0.8347, 0.6317], ["Ga", 0.0006, 0.9989, 0.6309], ["Ga", 0.1686, 0.3345, 0.6324], ["Ga", 0.3296, 0.6667, 0.6318], ["Ga", 0.3316, 0.1668, 0.6317], ["Ga", 0.4988, 0.5015, 0.6322], ["Ga", 0.6652, 0.834, 0.6315], ["Ga", 0.5017, 0.0014, 0.6305], ["Ga", 0.6673, 0.3369, 0.6293], ["Ga", 0.8334, 0.6684, 0.6307], ["Ga", 0.835, 0.17, 0.6318], ["N", 0.1656, 0.6675, 0.6171], ["N", 0.3342, 0.0016, 0.6172], ["N", 0.1665, 0.1668, 0.617], ["N", 0.3331, 0.5019, 0.6176], ["N", 0.4981, 0.8326, 0.6173], ["N", 0.4976, 0.3349, 0.6171], ["N", 0.6648, 0.6676, 0.6171], ["N", 0.8325, 0.0008, 0.6176], ["N", 0.6692, 0.17, 0.6166], ["N", 0.8347, 0.5026, 0.6166], ["N", 0.0002, 0.8332, 0.6166], ["N", 0.0023, 0.3351, 0.6174], ["Ga", 0.1666, 0.6668, 0.5733], ["Ga", 0.3333, 0.0003, 0.5732], ["Ga", 0.1669, 0.1669, 0.5732], ["Ga", 0.3332, 0.5001, 0.5735], ["Ga", 0.4996, 0.8329, 0.5732], ["Ga", 0.4991, 0.3336, 0.5731], ["Ga", 0.6661, 0.6666, 0.5732], ["Ga", 0.8332, 0.0002, 0.5734], ["Ga", 0.6675, 0.1671, 0.5728], ["Ga", 0.8342, 0.5008, 0.5728], ["Ga", 0.0002, 0.8333, 0.5729], ["Ga", 0.0006, 0.3336, 0.5734], ["N", 0.0, 0.5, 0.5586], ["N", 0.1667, 0.8333, 0.5586], ["N", 0.0, 0.0, 0.5586], ["N", 0.1667, 0.3333, 0.5586], ["N", 0.3333, 0.6667, 0.5586], ["N", 0.3333, 0.1667, 0.5586], ["N", 0.5, 0.5, 0.5586], ["N", 0.6667, 0.8333, 0.5586], ["N", 0.5, 0.0, 0.5586], ["N", 0.6667, 0.3333, 0.5586], ["N", 0.8333, 0.6667, 0.5586], ["N", 0.8333, 0.1667, 0.5586], ["Ga", 0.0, 0.5, 0.5145], ["Ga", 0.1667, 0.8333, 0.5145], ["Ga", 0.0, 0.0, 0.5145], ["Ga", 0.1667, 0.3333, 0.5145], ["Ga", 0.3333, 0.6667, 0.5145], ["Ga", 0.3333, 0.1667, 0.5145], ["Ga", 0.5, 0.5, 0.5145], ["Ga", 0.6667, 0.8333, 0.5145], ["Ga", 0.5, 0.0, 0.5145], ["Ga", 0.6667, 0.3333, 0.5145], ["Ga", 0.8333, 0.6667, 0.5145], ["Ga", 0.8333, 0.1667, 0.5145], ["N", 0.1667, 0.6667, 0.5001], ["N", 0.3333, 1.0, 0.5001], ["N", 0.1667, 0.1667, 0.5001], ["N", 0.3333, 0.5, 0.5001], ["N", 0.5, 0.8333, 0.5001], ["N", 0.5, 0.3333, 0.5001], ["N", 0.6667, 0.6667, 0.5001], ["N", 0.8333, 1.0, 0.5001], ["N", 0.6667, 0.1667, 0.5001], ["N", 0.8333, 0.5, 0.5001], ["N", 0.0, 0.8333, 0.5001], ["N", 1.0, 0.3333, 0.5001], ["Ga", 0.1667, 0.6667, 0.4561], ["Ga", 0.3333, 1.0, 0.4561], ["Ga", 0.1667, 0.1667, 0.4561], ["Ga", 0.3333, 0.5, 0.4561], ["Ga", 0.5, 0.8333, 0.4561], ["Ga", 0.5, 0.3333, 0.4561], ["Ga", 0.6667, 0.6667, 0.4561], ["Ga", 0.8333, 1.0, 0.4561], ["Ga", 0.6667, 0.1667, 0.4561], ["Ga", 0.8333, 0.5, 0.4561], ["Ga", 0.0, 0.8333, 0.4561], ["Ga", 1.0, 0.3333, 0.4561], ["N", 0.0, 0.5, 0.4417], ["N", 0.1667, 0.8333, 0.4417], ["N", 0.0, 0.0, 0.4417], ["N", 0.1667, 0.3333, 0.4417], ["N", 0.3333, 0.6667, 0.4417], ["N", 0.3333, 0.1667, 0.4417], ["N", 0.5, 0.5, 0.4417], ["N", 0.6667, 0.8333, 0.4417], ["N", 0.5, 0.0, 0.4417], ["N", 0.6667, 0.3333, 0.4417], ["N", 0.8333, 0.6667, 0.4417], ["N", 0.8333, 0.1667, 0.4417], ["Ga", 0.0, 0.5, 0.3976], ["Ga", 0.1667, 0.8333, 0.3976], ["Ga", 0.0, 0.0, 0.3976], ["Ga", 0.1667, 0.3333, 0.3976], ["Ga", 0.3333, 0.6667, 0.3976], ["Ga", 0.3333, 0.1667, 0.3976], ["Ga", 0.5, 0.5, 0.3976], ["Ga", 0.6667, 0.8333, 0.3976], ["Ga", 0.5, 0.0, 0.3976], ["Ga", 0.6667, 0.3333, 0.3976], ["Ga", 0.8333, 0.6667, 0.3976], ["Ga", 0.8333, 0.1667, 0.3976], ["N", 0.1667, 0.6667, 0.3832], ["N", 0.3333, 1.0, 0.3832], ["N", 0.1667, 0.1667, 0.3832], ["N", 0.3333, 0.5, 0.3832], ["N", 0.5, 0.8333, 0.3832], ["N", 0.5, 0.3333, 0.3832], ["N", 0.6667, 0.6667, 0.3832], ["N", 0.8333, 1.0, 0.3832], ["N", 0.6667, 0.1667, 0.3832], ["N", 0.8333, 0.5, 0.3832], ["N", 0.0, 0.8333, 0.3832], ["N", 1.0, 0.3333, 0.3832], ["H", 0.3333, 1.0, 0.3603], ["H", 0.1667, 0.1667, 0.3603], ["H", 0.3333, 0.5, 0.3603], ["H", 0.5, 0.8333, 0.3603], ["H", 0.6667, 0.6667, 0.3603], ["H", 0.6667, 0.1667, 0.3603], ["H", 0.8333, 0.5, 0.3603], ["H", 0.0, 0.8333, 0.3603], ["H", 1.0, 0.3333, 0.3603], ["Ga", 0.0012, 0.4979, 0.9986], ["Ga", 0.1742, 0.838, 0.9961], ["Ga", 0.0004, 0.9996, 0.0072], ["Ga", 0.1636, 0.3318, 0.0008], ["Ga", 0.3324, 0.6621, 0.0005], ["Ga", 0.3338, 0.1691, 0.9982], ["Ga", 0.4961, 0.4961, 0.0026], ["Ga", 0.6653, 0.8316, 0.9993], ["Ga", 0.5018, 0.0008, 0.0001], ["Ga", 0.6662, 0.3312, 0.9992], ["Ga", 0.8283, 0.6609, 0.0], ["Ga", 0.8311, 0.1647, 0.9971], ["N", 0.1653, 0.6685, 0.0133], ["N", 0.3346, 0.003, 0.0137], ["N", 0.1669, 0.1662, 0.0152], ["N", 0.3292, 0.4959, 0.0159], ["N", 0.501, 0.8328, 0.0145], ["N", 0.5003, 0.3305, 0.0147], ["N", 0.6652, 0.6662, 0.015], ["N", 0.8325, 0.9997, 0.014], ["N", 0.6688, 0.1656, 0.0142], ["N", 0.8341, 0.4981, 0.0143], ["N", 0.0015, 0.831, 0.0123], ["N", 0.9957, 0.3292, 0.0141], ["Ga", 0.166, 0.6669, 0.0573], ["Ga", 0.3336, 0.0005, 0.0575], ["Ga", 0.169, 0.1687, 0.0592], ["Ga", 0.3327, 0.4999, 0.059], ["Ga", 0.5, 0.8334, 0.0581], ["Ga", 0.5004, 0.3323, 0.0582], ["Ga", 0.6665, 0.6669, 0.0585], ["Ga", 0.8312, 0.0006, 0.0586], ["Ga", 0.6671, 0.1667, 0.0578], ["Ga", 0.8335, 0.4989, 0.0579], ["Ga", 0.0008, 0.8308, 0.0582], ["Ga", 0.9987, 0.3328, 0.0578], ["N", 0.0, 0.5, 0.0729], ["N", 0.1667, 0.8333, 0.0729], ["N", 0.0, 0.0, 0.0729], ["N", 0.1667, 0.3333, 0.0729], ["N", 0.3333, 0.6667, 0.0729], ["N", 0.3333, 0.1667, 0.0729], ["N", 0.5, 0.5, 0.0729], ["N", 0.6667, 0.8333, 0.0729], ["N", 0.5, 0.0, 0.0729], ["N", 0.6667, 0.3333, 0.0729], ["N", 0.8333, 0.6667, 0.0729], ["N", 0.8333, 0.1667, 0.0729], ["Ga", 0.0, 0.5, 0.1169], ["Ga", 0.1667, 0.8333, 0.1169], ["Ga", 0.0, 0.0, 0.1169], ["Ga", 0.1667, 0.3333, 0.1169], ["Ga", 0.3333, 0.6667, 0.1169], ["Ga", 0.3333, 0.1667, 0.1169], ["Ga", 0.5, 0.5, 0.1169], ["Ga", 0.6667, 0.8333, 0.1169], ["Ga", 0.5, 0.0, 0.1169], ["Ga", 0.6667, 0.3333, 0.1169], ["Ga", 0.8333, 0.6667, 0.1169], ["Ga", 0.8333, 0.1667, 0.1169], ["N", 0.1667, 0.6667, 0.1313], ["N", 0.3333, 1.0, 0.1313], ["N", 0.1667, 0.1667, 0.1313], ["N", 0.3333, 0.5, 0.1313], ["N", 0.5, 0.8333, 0.1313], ["N", 0.5, 0.3333, 0.1313], ["N", 0.6667, 0.6667, 0.1313], ["N", 0.8333, 1.0, 0.1313], ["N", 0.6667, 0.1667, 0.1313], ["N", 0.8333, 0.5, 0.1313], ["N", 0.0, 0.8333, 0.1313], ["N", 1.0, 0.3333, 0.1313], ["Ga", 0.1667, 0.6667, 0.1754], ["Ga", 0.3333, 1.0, 0.1754], ["Ga", 0.1667, 0.1667, 0.1754], ["Ga", 0.3333, 0.5, 0.1754], ["Ga", 0.5, 0.8333, 0.1754], ["Ga", 0.5, 0.3333, 0.1754], ["Ga", 0.6667, 0.6667, 0.1754], ["Ga", 0.8333, 1.0, 0.1754], ["Ga", 0.6667, 0.1667, 0.1754], ["Ga", 0.8333, 0.5, 0.1754], ["Ga", 0.0, 0.8333, 0.1754], ["Ga", 1.0, 0.3333, 0.1754], ["N", 0.0, 0.5, 0.1898], ["N", 0.1667, 0.8333, 0.1898], ["N", 0.0, 0.0, 0.1898], ["N", 0.1667, 0.3333, 0.1898], ["N", 0.3333, 0.6667, 0.1898], ["N", 0.3333, 0.1667, 0.1898], ["N", 0.5, 0.5, 0.1898], ["N", 0.6667, 0.8333, 0.1898], ["N", 0.5, 0.0, 0.1898], ["N", 0.6667, 0.3333, 0.1898], ["N", 0.8333, 0.6667, 0.1898], ["N", 0.8333, 0.1667, 0.1898], ["Ga", 0.0, 0.5, 0.2338], ["Ga", 0.1667, 0.8333, 0.2338], ["Ga", 0.0, 0.0, 0.2338], ["Ga", 0.1667, 0.3333, 0.2338], ["Ga", 0.3333, 0.6667, 0.2338], ["Ga", 0.3333, 0.1667, 0.2338], ["Ga", 0.5, 0.5, 0.2338], ["Ga", 0.6667, 0.8333, 0.2338], ["Ga", 0.5, 0.0, 0.2338], ["Ga", 0.6667, 0.3333, 0.2338], ["Ga", 0.8333, 0.6667, 0.2338], ["Ga", 0.8333, 0.1667, 0.2338], ["N", 0.1667, 0.6667, 0.2482], ["N", 0.3333, 1.0, 0.2482], ["N", 0.1667, 0.1667, 0.2482], ["N", 0.3333, 0.5, 0.2482], ["N", 0.5, 0.8333, 0.2482], ["N", 0.5, 0.3333, 0.2482], ["N", 0.6667, 0.6667, 0.2482], ["N", 0.8333, 1.0, 0.2482], ["N", 0.6667, 0.1667, 0.2482], ["N", 0.8333, 0.5, 0.2482], ["N", 0.0, 0.8333, 0.2482], ["N", 1.0, 0.3333, 0.2482], ["H", 0.3333, 1.0, 0.2712], ["H", 0.1667, 0.1667, 0.2712], ["H", 0.3333, 0.5, 0.2712], ["H", 0.5, 0.8333, 0.2712], ["H", 0.6667, 0.6667, 0.2712], ["H", 0.6667, 0.1667, 0.2712], ["H", 0.8333, 0.5, 0.2712], ["H", 0.0, 0.8333, 0.2712], ["H", 1.0, 0.3333, 0.2712], ["O", 0.9509, 0.962, 0.8505], ["Sc", 0.3567, 0.8188, 0.9397], ["Zr", 0.3215, 0.3829, 0.9314], ["O", 0.1911, 0.8111, 0.7322], ["Sc", 0.6478, 0.1603, 0.9314], ["O", 0.9876, 0.4738, 0.9575], ["O", 0.4825, 0.4916, 0.9618], ["Sc", 0.32, 0.3301, 0.8148], ["O", 0.3221, 0.6637, 0.6743], ["O", 0.8369, 0.9966, 0.7202], ["O", 0.8428, 0.1, 0.7935], ["O", 0.3803, 0.0609, 0.7279], ["Sc", 0.8072, 0.9121, 0.816], ["O", 0.3345, 0.6602, 0.9601], ["Zr", 0.1017, 0.117, 0.8754], ["O", 0.6781, 0.1822, 0.7194], ["O", 0.0843, 0.5287, 0.8625], ["Sc", 0.4558, 0.7088, 0.8128], ["O", 0.8958, 0.608, 0.8986], ["O", 0.0007, 0.5026, 0.6731], ["O", 0.1554, 0.2699, 0.8444], ["O", 0.3106, 0.1857, 0.9579], ["Sc", 0.2211, 0.5053, 0.7654], ["Zr", 0.5886, 0.6075, 0.8733], ["O", 0.7515, 0.7727, 0.9018], ["O", 0.0685, 0.5137, 0.795], ["Zr", 0.4811, 0.6756, 0.6998], ["Sc", 0.6792, 0.0125, 0.7019], ["O", 0.6632, 0.3501, 0.671], ["O", 0.6437, 0.7576, 0.7909], ["O", 0.9121, 0.6502, 0.7798], ["Sc", 0.2776, 0.0522, 0.9248], ["O", 0.2722, 0.5668, 0.8323], ["O", 0.6934, 0.4082, 0.8491], ["O", 0.8296, 0.3311, 0.9087], ["O", 0.5002, 0.8462, 0.7237], ["Zr", 0.5159, 0.1707, 0.6957], ["O", 0.4617, 0.434, 0.8486], ["O", 0.7524, 0.3188, 0.7836], ["O", 0.3416, 0.722, 0.7769], ["O", 0.8146, 0.6677, 0.6719], ["Sc", 0.9993, 0.3151, 0.9308], ["O", 0.1093, 0.9486, 0.8956], ["O", 0.1789, 0.4134, 0.9063], ["O", 0.4987, 0.7252, 0.8595], ["O", 0.8683, 0.2889, 0.8408], ["O", 0.1396, 0.3114, 0.7858], ["Sc", 0.9906, 0.1409, 0.7636], ["Sc", 0.932, 0.7803, 0.875], ["O", 0.1784, 0.3189, 0.6735], ["Sc", 0.5663, 0.5943, 0.7645], ["O", 0.4733, 0.1258, 0.9046], ["Sc", 0.8806, 0.4552, 0.8704], ["Sc", 0.3269, 0.3311, 0.7032], ["O", 0.9926, 0.8566, 0.724], ["O", 0.5453, 0.1204, 0.8453], ["O", 0.2992, 0.2332, 0.9008], ["Zr", 0.0417, 0.8389, 0.7664], ["Sc", 0.8882, 0.3487, 0.7046], ["O", 0.6739, 0.32, 0.9582], ["Sc", 0.1513, 0.6636, 0.6978], ["Sc", 0.7688, 0.5613, 0.8179], ["O", 0.3908, 0.2164, 0.7911], ["Sc", 0.1507, 0.6735, 0.8276], ["O", 0.6913, 0.8299, 0.9582], ["Sc", 0.5602, 0.2774, 0.7656], ["Sc", 0.1813, 0.9786, 0.7033], ["O", 0.311, 0.1461, 0.8473], ["Sc", 0.8374, 0.838, 0.6988], ["Zr", 0.4994, 0.2836, 0.8732], ["O", 0.6466, 0.9997, 0.9029], ["O", 0.3965, 0.5168, 0.7896], ["Zr", 0.3663, 0.0456, 0.8178], ["O", 0.1662, 0.1586, 0.7224], ["O", 0.4942, 0.5063, 0.6746], ["O", 0.5131, 0.0617, 0.7834], ["O", 0.8228, 0.1446, 0.9549], ["O", 0.3451, 0.7859, 0.8956], ["O", 0.5906, 0.4526, 0.9022], ["Sc", 0.0127, 0.1596, 0.6963], ["O", 0.5145, 0.3436, 0.7221], ["O", 0.1684, 0.8333, 0.6729], ["Zr", 0.7171, 0.1597, 0.8139], ["O", 0.5103, 0.999, 0.9587], ["O", 0.9736, 0.1243, 0.9075], ["O", 0.6474, 0.9536, 0.8318], ["O", 0.9733, 0.9579, 0.7833], ["O", 0.2146, 0.8726, 0.955], ["Zr", 0.6883, 0.5102, 0.7002], ["Sc", 0.788, 0.9677, 0.9226], ["O", 0.9761, 0.2631, 0.7299], ["O", 0.5289, 0.0233, 0.6715], ["O", 0.2233, 0.896, 0.7885], ["O", 0.3402, 0.8545, 0.8363], ["O", 0.815, 0.4723, 0.7245], ["O", 0.4479, 0.577, 0.9084], ["O", 0.0014, 0.9897, 0.6724], ["O", 0.6567, 0.8335, 0.674], ["O", 0.6298, 0.4743, 0.7814], ["O", 0.9663, 0.6639, 0.8399], ["Sc", 0.6433, 0.645, 0.9389], ["O", 0.8481, 0.1768, 0.6737], ["Zr", 0.5111, 0.9248, 0.8676], ["Sc", 0.8365, 0.4926, 0.9364], ["Sc", 0.2888, 0.5878, 0.8803], ["O", 0.367, 0.5161, 0.7287], ["O", 0.3378, 0.1638, 0.6741], ["O", 0.0823, 0.5285, 0.7331], ["Zr", 0.378, 0.8951, 0.7545], ["Sc", 0.922, 0.4861, 0.7646], ["O", 0.6605, 0.666, 0.7212], ["Sc", 0.071, 0.3776, 0.8284], ["O", 0.7465, 0.7014, 0.8419], ["O", 0.7996, 0.6323, 0.9594], ["O", 0.1521, 0.3216, 0.9599]]}, "definitions": "The barrier for holes is the channel's valence edge less the insulator's, and that for electrons is the insulator's conduction edge less the channel's. By our own rule, the glass's valence edge passes over one filled level for every 20 anions, which in oxides usually puts it 0.2 to 0.7 eV under the highest, and with nitrogen can put it further. Its conduction edge passes over up to as many empty levels that are spread over fewer than ten atoms.", "run_times": ["r²SCAN and HSE06 on the channel's crystal (4 atoms): 11 s on 16 vCPUs (Intel Xeon).", "melt, quench and vibrations of the glass with PET-MAD, 6 runs (106 atoms): 1,448 to 1,593 s each on 4 vCPUs (AMD EPYC, Intel Xeon).", "r²SCAN relaxation of the glass in the DFT code, 6 runs (106 atoms): 140 to 406 s each on 16 vCPUs (AMD EPYC, Intel Xeon).", "levels of the glass in the DFT code, once with HSE06 and twice with dielectric-dependent PBE0, 6 runs (106 atoms): 230 to 471 s each on 16 vCPUs (AMD EPYC, Intel Xeon).", "melt and quench of the insulator on the channel with PET-MAD, 10 runs (283 atoms): 619 to 1,428 s each on 16 vCPUs (AMD EPYC, Intel Xeon).", "r²SCAN relaxation of the stack in the DFT code, 10 runs (373 atoms): 286 to 823 s each on 16 vCPUs (AMD EPYC, Intel Xeon)."]}